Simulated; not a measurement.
{"material": "amorphous Ta₅₆Nb₃₀Bi₁₄ oxide", "nominal_atomic_percent": {"Bi": 4.17, "Nb": 8.93, "O": 70.24, "Ta": 16.67}, "how_its_cells_were_made": "The learned potential PET-MAD-S 1.6 cooled 6 melts of about 101 atoms (starting temperature 3900 to 4400 K) at 87 to 97 K/ps, with its pressure corrected to DFT's, to 45% of their starting temperature, and then to 300 K in a few ps. VASP, in r²SCAN+rVV10 without spin, then relaxed each glass's atoms and volume at 0 K. Springs kept the hot anions from pairing. So fast a quench leaves more disorder than a real glass has, and the composition may really crystallise or unmix.", "cell": "Number 4 of 6. One cell's values scatter about the glass's.", "atoms_in_the_cell": {"Bi": 5, "Nb": 9, "O": 70, "Ta": 16}, "structure": {"method": "A learned potential's quench, last relaxed in r²SCAN+rVV10 by our DFT code.", "cubic_cell_side_angstrom": 11.446, "positions_angstrom": {"Bi": [[10.73, 6.73, 10.43], [9.08, 11.43, 6.71], [4.22, 5.02, 7.06], [7.58, 8.56, 0.71], [4.34, 3.09, 2.87]], "Nb": [[0.71, 5.7, 2.96], [3.66, 11.3, 8.77], [2.95, 8.67, 6.36], [0.61, 1.46, 10.11], [6.37, 1.43, 8.02], [6.7, 6.0, 3.65], [10.03, 10.4, 3.07], [0.68, 3.3, 6.88], [4.35, 6.06, 10.2]], "O": [[9.46, 7.12, 8.64], [8.6, 9.45, 2.69], [7.82, 5.21, 9.69], [9.33, 2.61, 2.3], [0.06, 9.81, 1.9], [10.15, 7.19, 5.91], [4.74, 0.63, 7.42], [5.03, 1.3, 9.82], [6.6, 7.5, 2.48], [0.9, 0.68, 0.44], [1.03, 8.69, 6.42], [5.62, 6.32, 8.63], [3.22, 7.01, 6.93], [7.34, 8.22, 7.24], [6.35, 4.28, 4.78], [7.88, 10.23, 5.49], [2.79, 2.55, 1.36], [2.44, 3.68, 6.67], [5.83, 6.52, 11.41], [0.39, 7.38, 2.07], [1.45, 9.38, 11.1], [9.08, 3.37, 5.03], [7.41, 0.92, 0.35], [8.08, 3.45, 0.09], [7.5, 11.42, 8.15], [3.51, 7.67, 10.46], [4.26, 10.18, 10.13], [11.11, 4.82, 6.61], [3.45, 4.92, 8.97], [9.8, 0.62, 4.08], [9.96, 8.92, 11.15], [7.25, 1.59, 6.19], [7.25, 8.26, 9.96], [9.86, 0.01, 1.17], [8.19, 5.34, 6.57], [11.03, 11.29, 9.85], [4.85, 9.32, 6.55], [7.31, 2.27, 9.53], [6.02, 3.38, 7.46], [8.47, 6.55, 0.57], [11.01, 9.29, 4.23], [10.02, 2.16, 10.57], [5.6, 4.08, 10.87], [5.02, 8.9, 1.1], [3.17, 11.03, 1.07], [6.61, 4.77, 2.08], [2.28, 0.92, 9.39], [0.19, 2.25, 8.34], [3.17, 5.26, 0.14], [8.59, 5.95, 3.86], [0.25, 4.96, 1.14], [5.43, 2.11, 1.42], [6.45, 7.15, 5.16], [1.2, 6.95, 4.3], [10.93, 4.56, 3.92], [10.06, 9.73, 7.61], [0.14, 2.22, 5.48], [0.55, 1.87, 2.83], [8.85, 3.16, 7.73], [2.72, 10.12, 7.74], [2.25, 4.71, 2.7], [0.5, 7.6, 8.88], [4.6, 6.41, 3.41], [3.05, 8.68, 4.42], [1.18, 3.2, 10.68], [1.72, 10.69, 3.39], [5.57, 9.37, 3.97], [10.48, 4.69, 9.59], [3.45, 1.3, 3.49], [2.78, 8.46, 1.97]], "Ta": [[8.98, 3.64, 9.5], [6.04, 2.24, 11.09], [6.46, 8.99, 5.69], [3.37, 9.33, 0.17], [7.45, 3.51, 6.13], [9.67, 5.47, 5.4], [4.59, 8.19, 2.9], [10.92, 8.15, 7.41], [11.24, 10.21, 11.42], [10.52, 2.41, 3.84], [7.15, 5.2, 0.33], [1.89, 4.1, 0.71], [2.15, 0.67, 2.29], [7.48, 7.06, 8.67], [1.2, 8.69, 3.31], [9.05, 1.67, 0.7]]}}, "density": {"method": "The volume that VASP's r²SCAN+rVV10 gave after the learned potential's quench.", "known_error": "It was 4% from the measured density (root mean square) in 45 oxide glasses and dense films.", "g_per_cm3": 6.53}, "thermal_conductivity": {"method": "Calculated by the harmonic theory of Allen and Feldman, in r²SCAN+rVV10 without spin, by our plane-wave PAW DFT code. That relaxed the cell's atoms again at its volume, to 0.003 eV/Å, and found its force constants by perturbation theory, at 500 eV and Γ. They were interpolated to 4×4×4 wavevectors, with the long-ranged forces of the Born charges. A mode's diffusivity sums its couplings to the others by the heat flux, and we gave that sum's delta function a Gaussian's standard deviation of 1 meV, which is four spacings of the lower half of the modes. The modes have Bose–Einstein statistics, and the structure is frozen at every temperature. Anharmonicity, the long free paths of sound waves, any electrons' heat and a film's interfaces are left out.", "known_error": "It usually reads low, and it failed its check on films. For about 55 bulk oxide glasses at room temperature, it gave a median 0.8 of the measured value, and 0.65 to 1.1 for eight in ten. About a quarter of those were measured as diffusivities, which we multiplied by our own heat capacities. For 19 oxide and nitride films the median was 0.8 too, but that range was 0.5 to 1.6, and it predicted the changes between one laboratory's films no better than assuming none. In–Zn and In–Ga–Zn oxides read 0.45 to 0.75, and no oxide of Hf or Zr could be checked. Other temperatures are nearly unchecked, and the cold values can be much lower still, as Si₃N₄'s was at 100 K.", "at_300_k_w_per_m_k": 0.56, "along_x_y_and_z_at_300_k_w_per_m_k": [0.542, 0.588, 0.551], "by_temperature_w_per_m_k": {"100 K": 0.298, "150 K": 0.395, "200 K": 0.467, "250 K": 0.52, "300 K": 0.56, "400 K": 0.613, "500 K": 0.644, "600 K": 0.663}}, "dielectric_response": {"method": "Perturbation theory in r²SCAN+rVV10 by our DFT code, on a shifted 2×2×2 mesh, with the ions' part from the harmonic modes at Γ. One soft mode can dominate that part in a cell.", "known_error": "These weren't themselves checked against measurements. In 356 oxide cells both constants were a median 2% above those of a method in VASP, whose static constant erred by about 25% against measured oxides. That one was 1.6 to 1.8 times too high for five of nine films with much La or Zr, and only 0.4 to 0.6 of the four highest measured constants, those of Nb₂O₅, SrTa₂O₆, LaLuO₃ and a bismuth borate.", "electronic_dielectric_constant": 4.3, "static_dielectric_constant": 22.7, "mean_born_charges_e": {"Bi": 4.4, "Nb": 6.08, "O": -2.48, "Ta": 6.03}}, "run_times": ["r²SCAN+rVV10 relaxation, perturbation theory with a field and Allen–Feldman sums in our DFT code (100 atoms): 787 s on 16 vCPUs (AMD EPYC)."]}